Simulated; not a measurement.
{"material": "amorphous B₆₃Sr₃₇ oxide", "nominal_atomic_percent": {"B": 27.21, "O": 56.8, "Sr": 15.98}, "how_its_cells_were_made": "The learned potential PET-MAD-S 1.6 cooled 6 melts of about 100 atoms (starting temperature 2800 to 3200 K) at 78 to 89 K/ps, with its pressure corrected to DFT's, to 45% of their starting temperature, and then to 300 K in a few ps. VASP, in r²SCAN+rVV10 without spin, then relaxed each glass's atoms and volume at 0 K. Springs kept the hot anions from pairing. So fast a quench leaves more disorder than a real glass has, and the composition may really crystallise or unmix.", "caution": "Some of these results are doubtful; see the notes after them.", "cell": "Number 5 of 6. One cell's values scatter about the glass's.", "atoms_in_the_cell": {"B": 26, "O": 55, "Sr": 16}, "structure": {"method": "A learned potential's quench, last relaxed in r²SCAN+rVV10 by our DFT code.", "cubic_cell_side_angstrom": 10.936, "positions_angstrom": {"B": [[5.55, 1.14, 9.69], [8.88, 2.37, 6.0], [7.67, 1.96, 10.76], [5.7, 8.89, 5.43], [10.59, 6.44, 5.96], [10.22, 7.62, 2.5], [6.11, 7.51, 1.28], [3.47, 2.13, 3.86], [2.38, 6.79, 9.41], [7.73, 1.72, 4.12], [7.35, 8.7, 9.78], [0.32, 9.9, 1.95], [3.93, 10.43, 5.36], [1.93, 9.56, 0.35], [3.82, 6.84, 1.87], [3.37, 4.42, 1.36], [10.1, 8.88, 6.03], [0.98, 0.42, 7.63], [3.58, 2.42, 9.39], [2.47, 0.04, 6.46], [8.3, 4.22, 0.58], [4.58, 5.82, 6.53], [1.5, 3.12, 2.68], [8.42, 6.44, 1.43], [8.79, 6.08, 10.03], [1.27, 3.51, 9.28]], "O": [[8.34, 9.46, 9.86], [3.54, 6.88, 8.94], [7.02, 6.47, 1.19], [10.32, 9.51, 4.87], [10.88, 0.24, 2.12], [4.83, 7.0, 0.92], [5.65, 5.45, 7.13], [0.05, 7.76, 6.35], [1.33, 4.14, 8.11], [8.88, 7.15, 2.58], [6.31, 1.61, 10.77], [9.18, 9.15, 6.99], [1.22, 6.75, 9.88], [0.2, 3.39, 2.63], [4.16, 1.25, 9.89], [1.52, 1.16, 6.51], [2.57, 10.17, 5.19], [9.3, 6.04, 6.05], [6.37, 7.95, 9.46], [0.29, 6.82, 2.82], [2.94, 5.74, 1.63], [7.29, 0.89, 3.17], [6.03, 0.56, 8.6], [8.09, 2.64, 7.07], [5.2, 8.56, 6.65], [2.23, 2.54, 9.7], [4.96, 9.9, 4.67], [0.6, 5.65, 5.41], [1.66, 9.51, 1.79], [2.04, 2.44, 3.78], [6.82, 8.41, 4.89], [1.92, 10.29, 7.64], [3.19, 9.35, 10.9], [7.89, 2.96, 0.82], [3.96, 1.22, 3.02], [10.82, 0.62, 8.3], [9.2, 6.8, 0.2], [8.18, 4.79, 10.25], [10.08, 2.95, 5.74], [6.36, 8.78, 1.58], [9.0, 6.47, 8.79], [4.15, 2.87, 4.76], [7.48, 3.06, 4.19], [0.85, 9.88, 10.55], [3.93, 0.33, 6.48], [4.32, 3.3, 8.67], [4.54, 4.1, 0.83], [8.52, 1.2, 5.21], [8.78, 4.96, 1.61], [2.37, 3.49, 1.66], [0.18, 3.65, 10.11], [3.52, 5.98, 5.88], [3.68, 7.61, 2.92], [8.65, 1.52, 10.03], [10.26, 8.92, 2.05]], "Sr": [[10.57, 8.52, 9.03], [5.63, 2.57, 6.69], [0.04, 0.92, 4.4], [0.53, 5.31, 0.92], [7.43, 7.31, 6.96], [4.22, 9.89, 2.14], [5.83, 2.67, 2.36], [0.05, 1.26, 10.81], [9.79, 4.22, 7.95], [8.38, 0.29, 7.97], [1.92, 7.63, 4.54], [9.5, 4.69, 4.01], [2.06, 3.85, 5.95], [5.35, 5.41, 9.87], [8.08, 9.55, 3.22], [4.23, 9.51, 8.7]]}}, "density": {"method": "The volume that VASP's r²SCAN+rVV10 gave after the learned potential's quench.", "known_error": "It was 4% from the measured density (root mean square) in 45 oxide glasses and dense films.", "g_per_cm3": 3.25}, "thermal_conductivity": {"method": "Calculated by the harmonic theory of Allen and Feldman, in r²SCAN+rVV10 without spin, by our plane-wave PAW DFT code. That relaxed the cell's atoms again at its volume, to 0.003 eV/Å, and found its force constants by perturbation theory, at 500 eV and Γ. They were interpolated to 4×4×4 wavevectors, with the long-ranged forces of the Born charges. A mode's diffusivity sums its couplings to the others by the heat flux, and we gave that sum's delta function a Gaussian's standard deviation of 1.3 meV, which is four spacings of the lower half of the modes. The modes have Bose–Einstein statistics, and the structure is frozen at every temperature. Anharmonicity, the long free paths of sound waves, any electrons' heat and a film's interfaces are left out.", "known_error": "It usually reads low, and it failed its check on films. For about 55 bulk oxide glasses at room temperature, it gave a median 0.8 of the measured value, and 0.65 to 1.1 for eight in ten. About a quarter of those were measured as diffusivities, which we multiplied by our own heat capacities. For 19 oxide and nitride films the median was 0.8 too, but that range was 0.5 to 1.6, and it predicted the changes between one laboratory's films no better than assuming none. In–Zn and In–Ga–Zn oxides read 0.45 to 0.75, and no oxide of Hf or Zr could be checked. Other temperatures are nearly unchecked, and the cold values can be much lower still, as Si₃N₄'s was at 100 K.", "at_300_k_w_per_m_k": 0.456, "along_x_y_and_z_at_300_k_w_per_m_k": [0.523, 0.443, 0.402], "by_temperature_w_per_m_k": {"100 K": 0.334, "150 K": 0.392, "200 K": 0.422, "250 K": 0.442, "300 K": 0.456, "400 K": 0.478, "500 K": 0.493, "600 K": 0.505}}, "dielectric_response": {"method": "Perturbation theory in r²SCAN+rVV10 by our DFT code, on a shifted 2×2×2 mesh, with the ions' part from the harmonic modes at Γ. One soft mode can dominate that part in a cell.", "known_error": "These weren't themselves checked against measurements. In 356 oxide cells both constants were a median 2% above those of a method in VASP, whose static constant erred by about 25% against measured oxides. That one was 1.6 to 1.8 times too high for five of nine films with much La or Zr, and only 0.4 to 0.6 of the four highest measured constants, those of Nb₂O₅, SrTa₂O₆, LaLuO₃ and a bismuth borate.", "electronic_dielectric_constant": 2.56, "static_dielectric_constant": 8.04, "mean_born_charges_e": {"B": 1.97, "O": -1.64, "Sr": 2.44}}, "notes_on_the_results": {"caution": ["In this cell, as last relaxed in r²SCAN+rVV10 by our DFT code, boron has only two neighbours within 2 Å at 3 of 26 sites. The learned potential's fast quench often leaves such atoms, which a real glass needn't have. In r²SCAN+rVV10, cells with them typically have a harmonic mode at 1,800 to 2,100 cm⁻¹, which cells without them lack."]}, "run_times": ["r²SCAN+rVV10 relaxation, perturbation theory with a field and Allen–Feldman sums in our DFT code (97 atoms): 445 s on 16 vCPUs (AMD EPYC)."]}